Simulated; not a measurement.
{"formula": "Hf7ZrO16", "space_group": "P1", "property": "band gap under pressure", "method": {"name": "r²SCAN, from cells of slightly less and more volume with the shape and atoms relaxed, at 0 K", "program": "dft", "known_error": "In our tests of r²SCAN on nine mostly stiff crystals without moments, the gap's dE/d ln V was on average 1.0 eV from the measured one and its dE/dP 7 meV per GPa, though a soft crystal's error per GPa can be many times that."}, "notes": ["The slopes leave out spin–orbit coupling, which can change them.", "The remaining notes are on the crystal's structure and ground state.", "The gap in r²SCAN is typically 20 to 30% too narrow, by our tests."], "caution": "Some of these results are doubtful; see the notes after them.", "structure": {"cell": {"a": 7.137, "b": 7.146, "c": 7.276, "alpha": 119.25, "beta": 119.16, "gamma": 90.33}, "sites": [["Hf", "1a", 0, 0, 0], ["Hf", "1a", 0.0167, 0.0165, 0.4999], ["Hf", "1a", 0.0326, 0.5323, 0.5653], ["Hf", "1a", 0.0493, 0.5493, 0.065], ["Hf", "1a", 0.4997, 0.4991, 0.0001], ["Hf", "1a", 0.5324, 0.0313, 0.5646], ["Hf", "1a", 0.5497, 0.0486, 0.0646], ["Zr", "1a", 0.5174, 0.5161, 0.5013], ["O", "1a", 0.0004, 0.8604, 0.6645], ["O", "1a", 0.1216, 0.3709, 0.7642], ["O", "1a", 0.1782, 0.928, 0.3012], ["O", "1a", 0.1861, 0.5481, 0.398], ["O", "1a", 0.3207, 0.1787, 0.1639], ["O", "1a", 0.3693, 0.7268, 0.8975], ["O", "1a", 0.389, 0.1384, 0.8005], ["O", "1a", 0.4096, 0.6602, 0.2634], ["O", "1a", 0.5011, 0.359, 0.6654], ["O", "1a", 0.6224, 0.8726, 0.7653], ["O", "1a", 0.6784, 0.4272, 0.2992], ["O", "1a", 0.6877, 0.0481, 0.3991], ["O", "1a", 0.8202, 0.6811, 0.1643], ["O", "1a", 0.8688, 0.2279, 0.8988], ["O", "1a", 0.8918, 0.6402, 0.802], ["O", "1a", 0.9104, 0.1598, 0.2646]], "relaxed_in": "r²SCAN", "starting_structure": "an ordered model of a disordered alloy, made by putting other elements into a structure from the Materials Project or the Crystallography Open Database and relaxing it with the learned potential PET-OMat"}, "values": {"gap_slope_with_pressure_meV_per_GPa": null, "gap_slope_with_log_volume_eV": null, "least_direct_gap_slope_with_log_volume_eV": null, "hydrostatic_bulk_modulus_GPa": 219}, "ground_state": {"method": "r²SCAN", "program": "dft", "energy_above_hull_meV_per_atom": 20, "band_gap_eV": 4.77, "band_gap_with_spin_orbit_eV": 4.73, "magnetic_order": "none"}, "notes_on_the_results": {"notes": ["With 2% less and more volume (steps of 0.02 in ln V), and the shape and atoms relaxed, the pressure changes by +4.64 and −4.14 GPa, which is a bulk modulus of 219 GPa. Each 1% of volume changes a by 0.32%, b by 0.32% and c by 0.33%, and the angles too.", "The r²SCAN gap changes by +66 meV when squeezed and by −44 meV when stretched. Those make no single slope. The squeezed side alone gives a dE/d ln V of −3.30 eV and the stretched side −2.21, and neither counts as a result.", "The least direct gap is given no slope, since the cell folds the bands of a smaller one."]}, "run_times": {"this_property": ["r²SCAN relaxation in a fixed cell, 11 runs (24 atoms, 150 k-points): from 73 s (3 steps) to 2.6 min (5 steps) on 16 vCPUs, summing to 20 min.", "r²SCAN single point with band energies, 3 runs (24 atoms, 48 k-points, bands at 39 k-points): 22 s each on 16 vCPUs (AMD EPYC), summing to 66 s.", "Together these used 5.6 vCPU-hours."]}}